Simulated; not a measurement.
{"formula": "SrAg2NpCl8", "space_group": "P-1", "property": "magnetic ground state among collinear orders", "method": {"name": "r²SCAN+U (U = 1 eV on Np)", "program": "dft", "known_error": "Our tests don't give its error for the magnetic order of a compound of Np or Pu, and it can choose the wrong order, or give one to a crystal that really has none."}, "notes": ["The moments are spins alone, and a site's is that within a sphere whose radius is about 0.4 of its atom's shortest bond.", "The values with spin–orbit coupling rest on a further run, with no atom moved and the spins started along c. All the others leave it out. A small change in an actinide's spin doesn't show that the coupling matters little.", "The moments on neptunium are the spins alone, without the orbital moment, which opposes the spin and is usually as large or larger. The real moments on neptunium, and their order, may be quite different, or they may vanish."], "caution": "Some of these results are doubtful; see the notes after them.", "values": {"magnetic_order": "ferromagnetic", "kind_of_order_is_decided_in_this_method": false, "net_moment_μB_per_formula_unit": 3.0, "magnetisation_T": 0.099, "site_moments_μB": {"Np": 2.88}, "with_spin_orbit": {"sizes_of_spin_moments_μB": {"Np": 2.74}, "net_spin_moment_μB_per_formula_unit": 2.88}, "without_it_on_the_same_k_points": {"sizes_of_spin_moments_μB": {"Np": 2.88}, "net_spin_moment_μB_per_formula_unit": 3.0}, "list_of_orders": [{"order": "spins opposed in all of the Np–Np pairs at 6.54 Å, none at 6.67 Å and none at 8.62 Å", "energy_meV_per_magnetic_atom": -0.1}, {"order": "spins opposed in all of the Np–Np pairs at 6.54 Å, all at 6.67 Å and none at 8.62 Å", "energy_meV_per_magnetic_atom": 0.0}, {"order": "spins opposed in all of the Np–Np pairs at 6.54 Å, none at 6.67 Å and all at 8.62 Å", "energy_meV_per_magnetic_atom": 0.0}, {"order": "spins opposed in all of the Np–Np pairs at 6.54 Å, all at 6.67 Å and all at 8.62 Å", "energy_meV_per_magnetic_atom": 0.0}, {"order": "parallel spins", "energy_meV_per_magnetic_atom": 0}]}, "structure": {"cell": {"a": 6.539, "b": 6.667, "c": 8.619, "alpha": 72.76, "beta": 89.21, "gamma": 79.33}, "sites": [["Ag", "2i", 0.5037, 0.3196, 0.1992], ["Sr", "1a", 0, 0, 0], ["Np", "1b", 0, 0, 0.5], ["Cl", "2i", 0.0912, 0.2568, 0.2148], ["Cl", "2i", 0.1293, 0.2173, 0.6739], ["Cl", "2i", 0.3679, 0.7662, 0.5138], ["Cl", "2i", 0.4064, 0.7435, 0.0695]], "relaxed_in": "r²SCAN+U (U = 1 eV on Np)", "starting_structure": "a calculated one from the Alexandria database"}, "ground_state": {"method": "r²SCAN+U", "program": "dft", "energy_above_hull_meV_per_atom": 46}, "notes_on_the_results": {"notes": ["By their coarse meshes of k-points, the list's energies can be several meV off.", "The lowest orders that were compared lie within 1 meV per magnetic atom of each other, so in this method the crystal would order only below about 10 K, if at all, unless other pairs of spins couple more strongly.", "The magnetic order is undecided, since the lowest states are too close to rank with confidence. One of them has opposed spins and no net moment, and the values are for another.", "No state is clearly lower than this one, of those found from nine collinear starts. The list's distances and energies, per Np, are from rougher runs with fewer k-points, on the structure relaxed from parallel spins. With the full k-points, and relaxed only where that promised a gain, the best other state lies 0.1 meV per Np lower. That is so slight that parallel spins are shown by convention. The list leaves out further states, from 0.0 up.", "The electrons with a U may settle in several states, and this is the lowest that a search found in this cell."]}}